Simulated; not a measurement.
{"step": "SiBr2Cl2* → SiBrCl2* + Br*", "face": "tetragonal MoSi₂(112)", "about": "Part of a network of reactions for the thermal atomic layer deposition of MoSi2 on itself. The slab was cut from the crystal at rev-vdW-DF2's lattice (a = 3.215, c = 7.867 Å), and is 8.3 Å thick, with its lowest 57% of atoms held and Si outermost. In rev-vdW-DF2 it had the lowest surface energy of 19 endings of 9 low-index faces that aren't polar, each in its smallest cell, at chemical potentials midway between those of the film's equilibria with its two neighbouring solids. In rev-vdW-DF2's tests of this slab with Cl, CO and an adatom, a finer k-mesh than the energies' moved an energy of adsorption by up to 0.02 eV (1.8%), a wider cell (where the site was the same) by 0.03 eV (2.3%), and more held layers by 0.09 eV (7.4%), where the percentages are of those energies' mean size. Its outer atoms shift off their symmetric places, in patterns that lie within 0.02 eV a cell of one another. The film is taken to be this form of the crystal, though it may grow in another, or be amorphous.", "method": "Plane-wave PAW DFT in our DFT code. rev-vdW-DF2 made the structures and vibrations, from starts that learned potentials proposed, and r²SCAN+rVV10, optB88-vdW and RPBE are single points on those structures. optB88-vdW is close kin to rev-vdW-DF2, so their agreement shows little, and RPBE has no dispersion, so it binds large fragments too weakly. A star marks what is adsorbed. Each fragment is alone in its cell on a clean face, where a film that grows is crowded and rough. Energies are electronic, with no zero-point energy unless they say so. The slab is Mo24Si60, with its lowest 48 atoms held, in a cell of 1.24 nm² by 27.5 Å, with a dipole correction. Its k-mesh is 2×2 shifted for structures and 3×3 for energies, which are extrapolated from a Gaussian smearing of 0.2 eV. Each energy had a search for lower electronic states. rev-vdW-DF2's also tested for a magnet, and the other methods have spin only where it found one. Wavenumbers are with the slab held still, so by the reduced mass the stretch of a bond to one of its atoms is too low, by up to about half where that atom is much the lighter. Reactants and products are each at their lowest found, and apart, from runs that aren't among those timed here. For a metal complex that any cycle doses, a whole silane, H2, O2, O3 and N2O, that is only among the forms in which it lands from the gas. Free molecules and solids were relaxed in rev-vdW-DF2 too, in cells and meshes of their own, and each method has one cutoff for them and the slab. Atoms count as bonded within 1.22 times the sum of their covalent radii plus 0.1 Å, and hollows of different stacking aren't told apart.", "search": "The learned potential PET-MAD began 18 scans and 40 guesses with the bonds half made, and refined the lowest, which it also tried at 24 other places. Another learned potential climbed from 32 copies of the lowest tops. DFT tried 4 of the lowest paths, and a lower one may exist. Moves between sites and conformers are taken to be faster than the step. One calculator jumped between all these structures, which is the likely cause of any warning on its trajectory's energy.", "known_errors": ["Against 15 barriers of small molecules on Ru, Rh, Ir and NiAl, derived from measurements (three are those of functionals that match molecular beams, one of them RPBE), the mean absolute error was 0.41 eV (46% of the mean size) in rev-vdW-DF2, 0.50 (55%) in r²SCAN+rVV10, 0.35 (39%) in optB88-vdW and 0.16 (18%) in RPBE. On average rev-vdW-DF2 put the 7 from the gas 0.56 eV (77%) too low, the 5 splittings on the surface 0.29 eV (31%) too low and the 3 recombinations 0.28 eV (22%) too high. In rev-vdW-DF2, 29 differences between them of over 0.2 eV (0.87 on average) were 58% off, and 86% had the right sign. So rev-vdW-DF2 missed our pass mark (0.2 eV and 25%, with differences under 50% off and 85% right in sign). RPBE met it. Trends between faces are barely tested. No measured case had a halogen, a precursor or a large ligand, or was on Mo or a silicide.", "A random 162 steps were searched again on PET-MAD alone, about three times as hard and from another seed. In rev-vdW-DF2 its top was over 0.1 eV lower (about 14% of a typical barrier) in 24, and that much higher in 11. Only 10 of the lower ones were converged saddles that lead to the products, and those were at most 0.5 eV lower.", "As a test of the program alone, VASP made r²SCAN+rVV10 single points on the same structures for 1099 steps of smaller fragments without spin. Its barriers differed from our DFT code's by a mean 0.004 eV (0.6% of their mean size), and by at most 0.03."], "outcome": "The top is a saddle that was converged on DFT's forces, with a negative curvature along its mode. DFT relaxations from its two sides gave the structures before and after it. Those could stop at 0.05 eV/Å, so either may be a shelf and no true minimum.", "top_above_the_reactants_eV": {"rev-vdW-DF2": 0.41, "r²SCAN+rVV10": 0.54, "optB88-vdW": 0.41, "RPBE": 0.67, "range": "0.26 eV, 51% of their mean size (0.13 eV without RPBE)"}, "top_above_the_free_molecule_eV": {"rev-vdW-DF2": -0.08, "r²SCAN+rVV10": 0.03, "optB88-vdW": -0.19, "RPBE": 0.9, "range": "1.09 eV, 363% of their mean size (0.22 eV without RPBE)", "signs": "differ, but only by RPBE's"}, "reaction_energy_eV": {"rev-vdW-DF2": -1.55, "r²SCAN+rVV10": -1.65, "optB88-vdW": -1.56, "RPBE": -1.46, "range": "0.19 eV, 12% of their mean size (0.10 eV without RPBE)", "signs": "agree"}, "rates": {"about": "By transition-state theory, at kT/h over the highest in free energy of the top and the two sides, with no tunnelling, diffusion or count of equivalent paths. Where two fragments meet, a constant is per site, and is to be multiplied by both coverages. The adsorbate's atoms vibrate harmonically on a rigid slab, with imaginary modes and those under 50 cm⁻¹ raised to that, which understates the entropy of what is loosely bound.", "°C": [200, 300, 400], "forward": {"rev-vdW-DF2_zero_point_change_to_the_top_eV": -0.02, "rev-vdW-DF2_prefactor_over_the_top_at_300_°C_per_s": "2.4e+12", "log10_rate_constant_per_s": {"rev-vdW-DF2": [8.2, 9.0, 9.5], "r²SCAN+rVV10": [6.8, 7.8, 8.5], "optB88-vdW": [8.2, 9.0, 9.5], "RPBE": [5.4, 6.7, 7.5], "range": [2.8, 2.3, 2.0], "range_without_RPBE": [1.4, 1.2, 1.0]}}, "backward": {"rev-vdW-DF2_zero_point_change_to_the_top_eV": -0.01, "rev-vdW-DF2_prefactor_over_the_top_at_300_°C_per_s": "1.8e+12", "log10_rate_constant_per_s": {"rev-vdW-DF2": [-8.5, -4.9, -2.3], "r²SCAN+rVV10": [-11.0, -6.9, -4.0], "optB88-vdW": [-8.6, -5.0, -2.4], "RPBE": [-10.4, -6.4, -3.6], "range": [2.5, 2.0, 1.7], "range_without_RPBE": [2.5, 2.0, 1.7]}}, "from_the_gas": {"about": "Of an ideal gas that is trapped at every collision, and then either leaves or takes this step, on 15 sites a nm².", "collisions_per_site_and_s_at_10_Pa": [5000.0, 4600.0, 4200.0], "log10_chance_per_collision": {"rev-vdW-DF2": [-4.2, -4.1, -4.0], "r²SCAN+rVV10": [-5.3, -5.1, -4.8], "optB88-vdW": [-3.0, -3.1, -3.2], "RPBE": [-14.6, -12.7, -11.4], "range": [11.6, 9.6, 8.2], "range_without_RPBE": [2.3, 2.0, 1.6]}}}, "in_rev-vdW-DF2": {"apart": {"SiBr2Cl2*": "no bond to the slab", "Br*": "Br to 1 Si", "SiBrCl2*": "Si to 1 Si"}, "along_the_path": {"before": {"eV_against_the_top_on_the_structures_mesh": -0.39, "parting_Si2–Br5_Å": 2.21, "bonded": "no bond to the slab"}, "top": {"eV_against_the_top_on_the_structures_mesh": 0.0, "parting_Si2–Br5_Å": 2.29, "bonded": "Si to 1 Si"}, "after": {"eV_against_the_top_on_the_structures_mesh": -1.84, "parting_Si2–Br5_Å": 4.7, "bonded": "Si to 1 Si; Br to 1 Si"}}, "at_the_top": {"bonds_to_the_slab_Å": {"Si2–Si(s)": [2.83]}, "own_bonds_Å": {"Cl1–Si2": 2.09, "Si2–Cl3": 2.08, "Si2–Br4": 2.29, "Si2–Br5": 2.29}, "bader_charge_e": -0.3, "bader_charges_e": {"Cl1": -0.72, "Si2": 2.36, "Cl3": -0.72, "Br4": -0.61, "Br5": -0.61}, "work_function_eV": {"clean": 4.58, "with_it": 5.48}, "largest_move_of_a_slab_atom_Å": 0.19, "wavenumbers_cm-1": "72i 15 21 23 41 60 91 99 121 169 176 250 405 455 503", "structure_Å": "Cl1 0.00 0.00 5.07; Si2 -0.21 -0.22 3.00; Cl3 -1.57 -1.80 2.96; Br4 1.96 -0.82 2.57; Br5 -1.09 1.86 2.61; Si(s) -0.38 -0.41 0.18"}}, "notes": ["SiBr2Cl2* is taken as it lands from the gas, with no full bond from its Si to the slab. A form with one may be much lower, and may be the one in which it lands on another face.", "In RPBE the reactant lies above the free molecule at this structure, so that method's rates here mean little."], "run_times": ["a search for a fragment's poses with the learned potential PET-MAD (89 atoms): 550 s on 16 vCPUs (AMD EPYC).", "a search for a step's saddles with the learned potential PET-MAD (89 atoms): 726 s on 16 vCPUs (AMD EPYC).", "rev-vdW-DF2 search for a saddle and its ends in our DFT code, with the learned potential PET-MAD choosing the steps, 2 runs (89 atoms): 645 to 1,036 s each on 16 vCPUs (AMD EPYC).", "rev-vdW-DF2 relaxation of a slab in our DFT code (84 atoms): 23 s on 16 vCPUs (AMD EPYC).", "rev-vdW-DF2 single point on a slab in our DFT code, with a search for lower electronic states, 3 runs (84 to 89 atoms): 18 to 379 s each on 16 vCPUs (AMD EPYC).", "r²SCAN+rVV10 single point on a slab in our DFT code, with a search for lower electronic states, 2 runs (84 to 89 atoms): 123 to 158 s each on 16 vCPUs (AMD EPYC).", "optB88-vdW single point on a slab in our DFT code, with a search for lower electronic states, 2 runs (84 to 89 atoms): 34 to 59 s each on 16 vCPUs (AMD EPYC).", "RPBE single point on a slab in our DFT code, with a search for lower electronic states, 2 runs (84 to 89 atoms): 23 to 43 s each on 16 vCPUs (AMD EPYC).", "searches for saddles and their ends with a learned potential, and not DFT (89 atoms): 12 s on one shared H100.", "rev-vdW-DF2 force constants of an adsorbate by finite differences in our DFT code (89 atoms): 519 s on 16 vCPUs (AMD EPYC)."]}